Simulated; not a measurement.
{"subject": "Segregation of C as an interstitial to the coincidence interface of Si-terminated NiSi2(111) with N-terminated TiN(111)", "series": ["Guests as interstitials at the coincidence interface of Si-terminated NiSi2(111) with N-terminated TiN(111), in which the guest changes", "C as an interstitial at the interfaces of NiSi2 (fluorite), in which the other material or the faces that meet changes"], "method": "Plane-wave PAW r²SCAN, at a cutoff of 510 eV, with no spin–orbit coupling, zero-point energy or entropy. The periodic cell has 192 sites and one guest for every 0.88 nm² of the interface, 10.1 Å from its images. Its size is fixed, and its second interface, whose atoms are held, is 16.2 Å away across the NiSi2. The learned potential PET-MAD proposed forms at the interface from 66 starts. r²SCAN relaxed 6 of those forms, mostly the likeliest to be lowest. The perfect crystal, in a cell of 96 sites, was searched likewise. Throughout, the perfect crystal included, the guest is an added atom. It may prefer another sort of site, which isn't compared here. A guest beside a vacancy wasn't tried, and a large one may lie lower there. Nor was it tried on the sites of the TiN or inside that, where it may lie lower. Relaxations ran to 0.015 eV/Å, looser than the program's default, on 4 k-points with a Gaussian smearing of 0.25 eV. Each energy is a single point on 27 k-points, at a smearing of 0.15 eV, with a search for lower electronic states, extrapolated to no smearing. In those the program solves a few k-points and interpolates to the rest, which isn't its default, and the search's trials take a coarser mesh. The other cells' meshes are about as dense. The other methods are such single points on r²SCAN's lowest structures, scaled to their own volume of NiSi2: PBEsol (480 eV, lengths × 1.0007) and RPBE (480 eV, lengths × 1.0174). Neighbours are an element's atoms up to 1.25 times as far as its nearest. A segregation energy is a form's energy less that of the guest's lowest form in the perfect crystal, so a negative one means that the interface binds it. Whether the guest would dissolve or precipitate isn't tested.", "known_errors": "In our tests on 6 cases at interfaces, twice the area moved the lowest segregation energy by 0.04 eV on average (8% of the mean size, and at most 0.11 eV), and the change in the work of separation by 0.07 eV on average (8% of the mean size, and at most 0.18 eV). Harder searches on other potentials found a form over 0.05 eV lower, in the bulk or at the interface, in none of 20 random cases, and on the faces in 4 of 20. None of those tests had a compound wire or SiO2. An added guest in a conducting compound has many forms. ", "lab_check": "Too few measurements could be compared to pass or fail our segregation energies at interfaces. Against the only one, a loosely measured enthalpy at Al's interface with Al₂O₃, r²SCAN bound the guest too weakly, by 57% of the measured size.", "clean_interface": {"method": "r²SCAN", "surface_cells_of_wire_and_partner": [7, 12], "angle_between_their_shortest_lattice_vectors_deg": 10.9, "wire_strain_percent": 0, "partner_principal_strains_percent": [-2.8, -2.8], "wire_thickness_A": 16.2, "partner_thickness_A": 8.8, "wire_atoms_in_a_full_layer": 21, "wire_atoms_added_at_the_interface": 3, "wires_outer_layers": [{"atoms": 24, "spacing_from_the_partners_first_layer_A": 2.59}], "pairs_across_the_interface": {"Ni-N": {"shortest_A": 3.07}, "Ni-Ti": {"shortest_A": 3.98}, "Si-N": {"shortest_A": 1.75, "within_2.18_A": {"pairs_per_nm2": 18.2, "mean_A": 1.8}}, "Si-Ti": {"shortest_A": 2.71, "within_3.25_A": {"pairs_per_nm2": 17.1, "mean_A": 2.85}}}, "a_layer_of_the_wire": "It has 3 planes, over which its values are means. The outermost plane is 1.34 Å from the partner's first layer.", "work_of_separation_J_m2": 2.69, "parted_face": "The faces keep the interface's own arrangement or number of atoms, so they aren't both perfect.", "work_of_adhesion_against_a_perfect_face_J_m2": 2.26, "work_of_parting_one_layer_within_the_wire_J_m2": 2.46, "doubts": ["Some of these results are doubtful; see the notes after them."], "found_by": "learned potentials' searches over translations and the number of the wire's formula units, with the lowest forms relaxed in r²SCAN. The orientation and termination were chosen, and the interface was kept sharp.", "antisites": "The clean interface already has Si on a site of the crystal's Ni (1.7 Å from the plane) and Ni on a site of the crystal's Si (4.1 Å from the plane). Sites here are named by their atoms in the clean cell. So a guest or vacancy in such an atom's place is really on the other sublattice, and its binding includes that antisite's removal, while the other element in its place restores the crystal's order.", "notes_on_the_results": {"doubts": ["At this strain the bare N-terminated face is metastable. "]}}, "in_the_perfect_crystal": [{"form": "interstitial", "r²SCAN": {"nearest_site_of_the_clean_cell_A": 1.33, "guest_to_neighbours_A": {"Si": [1.78, 1.85, 1.86], "Ni": [1.91]}, "guest_Voronoi_volume_A3": 10.0, "largest_move_of_the_host_A": 0.53, "guest_Bader_charge_e": -2.5}}], "at_the_interface": [{"form": "interstitial, 0.5 Å from the plane", "such_places_per_nm2": 1.14, "r²SCAN": {"nearest_site_of_the_clean_cell_A": 1.23, "guest_to_neighbours_A": {"N": [1.3]}, "guest_Voronoi_volume_A3": 10.9, "largest_move_of_the_host_A": 0.56, "guest_Bader_charge_e": -0.11, "segregation_energy_eV": -2.31}}, {"form": "interstitial, 1.6 Å from the plane", "such_places_per_nm2": 1.14, "r²SCAN": {"nearest_site_of_the_clean_cell_A": 1.62, "guest_to_neighbours_A": {"Si": [1.82, 1.85, 1.89], "Ni": [2.04, 2.06]}, "guest_Voronoi_volume_A3": 9.3, "largest_move_of_the_host_A": 0.6, "guest_Bader_charge_e": -2.45, "segregation_energy_eV": -2.11}}, {"form": "interstitial, 1.9 Å from the plane", "such_places_per_nm2": 1.14, "r²SCAN": {"nearest_site_of_the_clean_cell_A": 1.67, "guest_to_neighbours_A": {"Si": [1.8, 1.86], "Ni": [1.9, 1.94]}, "guest_Voronoi_volume_A3": 11.4, "largest_move_of_the_host_A": 0.25, "guest_Bader_charge_e": -1.96, "segregation_energy_eV": -1.91}}, {"form": "interstitial, 2.0 Å from the plane", "such_places_per_nm2": 1.14, "r²SCAN": {"nearest_site_of_the_clean_cell_A": 1.33, "guest_to_neighbours_A": {"Si": [1.83, 1.83, 1.96, 2.03], "Ni": [2.32]}, "guest_Voronoi_volume_A3": 10.3, "largest_move_of_the_host_A": 0.65, "guest_Bader_charge_e": -2.66, "segregation_energy_eV": -1.9}}, {"form": "interstitial, 1.9 Å from the plane", "such_places_per_nm2": 1.14, "r²SCAN": {"nearest_site_of_the_clean_cell_A": 1.33, "guest_to_neighbours_A": {"Si": [1.78, 1.8], "Ni": [1.95, 1.97]}, "guest_Voronoi_volume_A3": 11.2, "largest_move_of_the_host_A": 0.47, "guest_Bader_charge_e": -2.07, "segregation_energy_eV": -1.74}}], "lowest_form": {"segregation_energy_eV": {"r²SCAN": -2.31, "PBEsol": -2.42, "RPBE": -2.14}, "agreement": "The methods agree on the sign. In r²SCAN, PBEsol and RPBE the interface binds the guest. They span 0.28 eV, or 12% of the largest."}, "cohesion": {"method": "The cell is parted between its two materials by 13 Å of vacuum, with a dipole correction, and relaxed. The change in the work of separation is the guest's energy on the faces less that in its lowest form at the interface (Rice and Wang's measure), so a positive one strengthens it and a negative one embrittles it. This is ideal brittle parting, with no plasticity, and it matters only as far as the guest gathers there. r²SCAN relaxed 10 of the potential's forms on the faces. The two materials stay joined at the cell's second interface.", "lab_check": "This sort missed its lab check, of the sign of a guest's effect on adhesion. With the guest in the lowest form that counted on either face, r²SCAN (in some cases r²SCAN+rVV10) had the right sign in 12 of 13 cases where it lowers a measured adhesion, and in 6 of 11 where it raises one (3 of 11 before we found values on oxides' faces unsound, and stopped counting them). With the guest kept on the wire's face those were 9 of 13 and 9 of 11. Most of the measurements are loose, and a bare face can be far more reactive than a real one.", "doubts": ["Some of these results are doubtful; see the notes after them."], "with_the_guest_on_the_face_of_the_wire": {"form": "added, 0.4 Å beneath the outermost plane of the face of NiSi2, though open to the vacuum", "r²SCAN": {"guest_to_neighbours_A": {"Si": [1.83, 1.85, 1.88], "Ni": [2.11]}, "largest_move_of_the_host_A": 1.13, "guest_Bader_charge_e": -2.38, "change_in_work_function_eV": -0.29, "segregation_energy_eV": -2.62}, "change_in_work_of_separation_eV_per_guest": {"r²SCAN": -0.31, "PBEsol": -0.06, "RPBE": -0.28}, "at_this_coverage": {"r²SCAN": {"J_m2": -0.06, "percent_of_the_clean_work": -2.1}}, "agreement": "The methods agree on the sign. In r²SCAN, PBEsol and RPBE it lowers the work of this parting, which isn't the easiest. They span 0.25 eV, or 81% of the largest."}, "with_the_guest_on_the_face_of_the_other_material": {"form": "added, 0.3 Å beyond the outermost plane of the face of TiN", "r²SCAN": {"guest_to_neighbours_A": {"N": [1.38, 1.38, 1.38]}, "largest_move_of_the_host_A": 0.34, "guest_Bader_charge_e": 1.28, "change_in_work_function_eV": -0.88, "segregation_energy_eV": -3.35}, "change_in_work_of_separation_eV_per_guest": {"r²SCAN": -1.04, "PBEsol": -1.62, "RPBE": -0.91}, "at_this_coverage": {"r²SCAN": {"J_m2": -0.19, "percent_of_the_clean_work": -7.0}}, "agreement": "The methods agree on the sign. In r²SCAN, PBEsol and RPBE it lowers the work of separation of the interface. They span 0.71 eV, or 44% of the largest."}, "notes_on_the_results": {"doubts": ["The clean NiSi2 parts more easily within itself, so this isn't where the joint would break, and its own atoms may also gain by staying on the other face.", "So its faces are metastable, and the value of a guest that disturbs them is unsure by up to about 1.0 eV."]}}, "structure": {"about": "The lowest form at the interface, relaxed in r²SCAN, in Å, from the guest outwards. The interface is normal to z.", "cell": [[9.52, 3.298, 0.0], [-7.616, 6.596, 0.0], [-0.016, -0.353, 24.929]], "atoms": "C 0.00 0.00 0.00; N -0.28 0.15 1.26; Ni -0.66 0.80 -1.55; Si 1.37 -1.36 0.00; N 2.47 -0.39 1.11; Si -2.80 0.17 -0.57; N 0.62 -2.54 1.19; Si -0.40 -1.29 -2.60; Ti 1.31 0.67 2.53; Ti -0.61 -1.53 2.54; Ti -1.57 1.24 2.36; Si -0.76 2.97 -0.65; N 1.78 2.32 1.17; Si 3.00 1.20 0.35; N -1.11 2.87 1.11; N -2.04 -2.23 1.31; N -3.06 0.54 1.13; Si 1.31 1.84 -2.42; Si -0.87 -3.19 0.40; Ni 1.62 -2.39 -1.88; Si -2.67 -2.21 -1.24; Ni -0.76 -3.31 -1.73; N 1.03 -1.02 3.67; Ni 3.41 0.94 -1.79; Si -2.41 2.02 -2.43; Ti 2.32 -2.15 2.44; N 0.03 1.76 3.66; Si -0.55 0.90 -3.92; N -1.87 -0.44 3.62; Ti 0.32 3.38 2.45; Ti -3.46 -1.08 2.28; Si 3.40 -1.23 -2.50; Si 2.00 3.95 0.39; Ni 1.25 4.03 -1.76; Si 3.41 -3.34 -0.70; N 2.90 1.16 3.71; Ti 4.20 0.00 2.47; N 4.38 1.66 1.33; N 3.50 -3.24 1.09; Ti -0.25 0.11 4.88; Ni -4.42 1.12 -1.87; Ni -2.36 -2.38 -3.62; Si 1.47 -2.33 -4.11; N -0.91 -3.21 3.69; Ti 0.43 -4.29 2.59; Ti 3.28 2.84 2.57; N -1.05 -4.80 1.21; Ni -0.42 -1.20 -4.90; N -2.82 2.29 3.58; Si -4.28 -1.19 -2.70; Ti -4.41 1.70 2.21; Si 5.23 -0.54 -0.54; Si 3.31 0.90 -4.07; Ni 1.37 1.97 -4.82; N 3.87 -1.61 3.65; Ti 2.59 -0.46 4.92; N 5.41 -0.96 1.18; Ti 0.72 -2.66 4.91; N 2.02 -3.78 3.66; Ti 1.64 2.32 4.95; Ti -2.18 -2.13 4.88; N 1.95 3.94 3.72; Ni -2.41 1.99 -4.84; Ti -3.13 0.62 4.83; Ti -1.19 2.85 4.91; Si 1.45 -0.18 -5.64; N -4.66 0.07 3.63; Si 1.35 4.17 -4.06; Si -2.39 -0.24 -5.54; Ni 5.25 -2.40 -1.79; Si -4.35 0.98 -4.12; Ni 3.38 -1.26 -4.92; Ti 5.12 -2.70 2.25; N -0.59 -1.56 6.06; N 1.35 0.63 6.13; Si -6.16 -0.15 -1.41; N -6.10 1.16 1.32; Si -0.52 3.08 -5.60; N -1.50 1.22 6.13; Si -0.61 -3.40 -5.51; Ni -4.37 -1.22 -4.93; N 5.75 0.61 3.65; Ti 4.48 1.70 4.91; Ti 3.56 -3.25 4.89; N 2.31 -2.18 6.15; Si 5.21 -2.40 -4.05; N 0.36 3.40 6.18; N -3.44 -1.00 6.11; Si -6.45 2.09 -2.53; Si -0.51 -1.25 -7.16; Ti 6.96 -0.51 2.43; Ti 5.42 -1.04 4.92; Ti 0.99 -1.14 7.29; N 4.17 0.05 6.18; Ti -1.75 -0.43 7.27; N 0.37 -4.33 6.13; N 3.24 2.83 6.17; Si 1.38 2.01 -7.13; Ti 0.15 1.72 7.43; Si 7.08 -1.27 -2.57; Si 5.30 -0.12 -5.55; Si -4.31 3.13 -5.59; N -4.35 1.72 6.16; Si -2.40 2.01 -7.14; Ti -5.93 1.17 4.92; N 6.69 -2.13 3.65; Ti -0.99 -3.15 7.30; Si 3.33 -1.25 -7.18; Ti 2.92 1.11 7.43; Ni 1.41 -0.17 -7.98; Ni -6.28 2.05 -4.88; Ti -2.74 2.23 7.46; Ni -2.40 -0.16 -7.95; Si -6.28 -0.16 -5.58; N -0.14 0.03 8.46; Si -4.31 -1.26 -7.18; N 5.14 -2.68 6.21; Ti 3.80 -1.60 7.49; Ni -0.51 3.13 -7.94; Ti 1.91 -3.86 7.43; Ti 1.91 3.96 7.42; Ni -0.53 -3.43 -7.95; Ti -3.80 -2.58 7.42; Ni 7.10 -1.36 -4.90; Ti -4.64 0.11 7.40; Si -0.50 0.94 -8.70; N 0.60 -2.76 8.47; N -2.18 -1.99 8.46; N 2.46 -0.55 8.63; N -1.12 2.83 8.53; N -2.98 0.54 8.59; Si 1.40 -2.37 -8.69; N 1.76 2.29 8.69; N 6.98 -0.46 6.14; Si -2.42 -2.35 -8.71; Si 3.30 0.96 -8.69; Ni 5.21 -0.16 -7.96; Ni -4.31 3.12 -7.92; Si -6.26 2.05 -7.15; Si -4.35 0.92 -8.66; Si 1.39 4.25 -8.68; Ti 8.32 -1.56 4.93; N 3.52 -3.32 8.52; Si 1.07 -0.31 9.76; N -1.20 -4.71 8.63; Ni -6.25 -0.17 -7.88; Si -2.48 -0.77 9.77; N 5.40 -0.94 8.53; Si 7.11 -1.25 -7.16; N -5.09 -1.48 8.68; Ti 6.74 -2.05 7.49; Si 1.38 -0.16 -10.28; Si 5.20 -2.36 -8.69; Si -0.29 -3.64 9.78; Si -2.41 -0.15 -10.27; Si -0.72 2.80 10.20; N -6.01 1.07 8.68; Si -0.51 3.16 -10.26; Si -0.53 -3.43 -10.27; Ni 1.33 1.79 10.75; Ni -0.49 0.98 -11.03; Ni -0.56 -1.58 10.97; Ni 1.40 -2.39 -11.02; Ni -2.55 1.69 11.01; Si -6.28 -0.47 9.56; Si -4.31 2.95 10.21; Si 5.24 -0.60 10.21; Ni 3.26 0.99 -10.99; Si 5.18 -0.14 -10.28; Si -0.60 0.62 11.51; Ni -2.46 -2.33 -11.04; Si -4.32 3.12 -10.25; Ni 3.27 -1.49 10.99; Ni -4.43 -1.62 10.75; Si -0.52 -1.25 -11.75; Ni -4.36 0.91 -10.97; Ni 1.42 4.26 -10.98; Si 1.37 -2.65 11.51; Si -6.24 -0.15 -10.20; Si 3.18 0.67 11.59; Si -2.44 -2.71 11.50; Si 1.38 2.10 -11.87; Si -2.45 2.00 -11.72; Si 3.25 -1.20 -11.74; Si 1.43 3.94 11.59; Si -4.38 0.53 11.59; Ni 5.19 -2.35 -11.03; Ni -6.20 1.68 10.75; Si -4.37 -1.25 -11.88; Si 5.16 -2.68 11.56; Ni 7.13 -1.64 10.98; Si -6.21 2.03 -11.87; Si 7.14 -1.24 -11.74"}, "run_times": ["relaxations with the learned potential PET-MAD, which propose the guest's sites, 4 runs (96 to 192 atoms): 238 to 464 s each on 16 vCPUs (AMD EPYC, Intel Xeon).", "r²SCAN relaxation, 14 runs (96 to 193 atoms): 94 to 689 s each on 8 vCPUs (AMD EPYC, Intel Xeon).", "r²SCAN single point, with a search for lower electronic states, in the DFT code, 2 runs (96 to 97 atoms): 442 to 443 s each on 8 vCPUs (AMD EPYC).", "PBEsol stresses of the perfect crystal, for its lattice, in the DFT code (3 atoms): 6 s on 16 vCPUs (AMD EPYC).", "PBEsol single point, with a search for lower electronic states, in the DFT code, 2 runs (96 to 97 atoms): 231 to 305 s each on 8 vCPUs (AMD EPYC).", "RPBE stresses of the perfect crystal, for its lattice, in the DFT code (3 atoms): 6 s on 16 vCPUs (AMD EPYC).", "RPBE single point, with a search for lower electronic states, in the DFT code, 2 runs (96 to 97 atoms): 277 to 340 s each on 8 vCPUs (AMD EPYC).", "r²SCAN single point, with a search for lower electronic states, in the DFT code, 5 runs (192 to 193 atoms): 48 to 118 s each on one H100.", "r²SCAN single point, with a search for lower electronic states, in the DFT code, 5 runs (193 atoms): 772 to 1,856 s each on 16 vCPUs (AMD EPYC, Intel Xeon, Intel Xeon 6975P-C).", "PBEsol single point, with a search for lower electronic states, in the DFT code (193 atoms): 689 s on 16 vCPUs (Intel Xeon).", "PBEsol single point, with a search for lower electronic states, in the DFT code, 5 runs (192 to 193 atoms): 30 to 46 s each on one H100.", "RPBE single point, with a search for lower electronic states, in the DFT code (193 atoms): 580 s on 16 vCPUs (Intel Xeon).", "RPBE single point, with a search for lower electronic states, in the DFT code, 5 runs (192 to 193 atoms): 27 to 49 s each on one H100.", "r²SCAN relaxation, 2 runs (192 atoms): 23 to 36 s each on one H100.", "r²SCAN relaxation, 16 runs (192 to 193 atoms): 341 to 1,698 s each on 16 vCPUs (AMD EPYC, AMD EPYC 9755, Intel Xeon)."]}